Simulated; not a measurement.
{"formula": "MgMn3O7", "space_group": "R-3", "property": "lattice thermal conductivity", "of": {"temperature_K": 600}, "method": {"name": "the phonons' Boltzmann equation with three-phonon, four-phonon and isotope scattering but none by spins, and wave-like tunnelling between branches, on forces from r²SCAN+U", "program": "The DFT code, phono3py 4.13 and FourPhonon 1.3, with our own scripts for the force constants", "known_error": "In our test of r²SCAN near 300 K on 44 crystals that are bonded in three dimensions, it lay typically 13% above single crystals' measured values and 50% above polycrystals', and one in ten was off by a factor of 2. None of those was a metal or a magnet, or held hydrogen."}, "notes": ["The conductivity is a mean over directions, for the perfect lattice as it is at 0 K, whether or not that survives to this temperature.", "The force constants were fitted to the forces in 64 randomly displaced supercells, with Born charges found by perturbation theory with PBEsol+U, on the crystal as relaxed in that, with a U of 3.9 eV on Mn.", "The forces are those of the ferromagnetic state that was calculated, at 0 K. Heat that the spins carry is left out, and so is their scattering of phonons. That scattering would lower the lattice's part, above all where the spins are disordered. In our test at 300 K, MnF₂, MnO and MnTe, and NiO and Fe₂O₃ with a U, came out at 0.7 to 1.4 times their measured conductivities, but Cr₂O₃ at 3.4 times.", "The strongest bonds set the cubic forces' share, which says little of a loosely held atom.", "The carriers' medians are weighted by the heat that each mode carries, and that of the free path needn't be the product of the other two. These medians follow whichever modes still carry the heat, so more scattering can raise them.", "The carriers' speed along a direction is only its part that way, and the figures that name no direction are of the mean.", "Branches are counted from the lowest at each wavevector.", "The phonons' mesh has 225 wavevectors, and a listed mode's share of the heat is that of all its equivalent wavevectors together. The modes nearest Γ also stand for the longer waves that the mesh misses, so their shares, and those of the lowest frequencies, depend on the mesh.", "Tunnelling between branches is in the conductivity, and is left out of the shares of the heat and of the medians.", "The crystal is taken as perfectly ordered, and any mixing of its elements on one kind of site, as in a solid solution, would usually lower the conductivity, and greatly if their masses differ widely.", "An element's sites are numbered in the order in which the structure lists them.", "The heat capacity and the diffusivity too are the vibrations' alone.", "Wavevectors q are in the reciprocal axes of the conventional cell.", "The remaining notes are on the crystal's structure and ground state.", "In our tests on oxides, the gap in r²SCAN with a U missed measured ones by 0.5 eV on average, and was about as often too wide as too narrow.", "r²SCAN+U can choose the wrong magnetic order, or give one to a crystal that really has none."], "structure": {"cell": {"a": 7.538, "c": 14.556}, "sites": [["Mg", "6c", 0, 0, 0.1299], ["Mn", "18f", 0.0502, 0.2449, 0.6649], ["O", "6c", 0, 0, 0.2664], ["O", "18f", 0.045, 0.2391, 0.3996], ["O", "18f", 0.0537, 0.258, 0.9291]], "relaxed_in": "r²SCAN+U (U = 1.7 eV on Mn)", "starting_structure": "a guess, made by putting other elements into another crystal's structure, and relaxing or resizing it with learned potentials"}, "values": {"conductivity_W_per_m_K": 15, "conductivity_by_axis_W_per_m_K": {"a": 20, "b": 20, "c": 4.8}, "isotopically_pure_conductivity_W_per_m_K": 15, "conductivity_in_100_nm_grains_W_per_m_K": 9.5, "conductivity_by_axis_within_one_100_nm_grain_W_per_m_K": {"a": 13, "b": 13, "c": 2.7}, "frequency_below_which_heat_is_carried_in_100_nm_grains_cm-1": {"50%": 93, "90%": 245}, "percent_of_heat_by_the_lowest_three_branches_in_100_nm_grains": 69, "lattice_thermal_diffusivity_mm2_per_s": 4.4, "isochoric_heat_capacity_MJ_per_m3_K": 3.45, "heat_carriers": {"median_free_path_nm": 59, "median_speed_km_per_s": 4.7, "median_lifetime_ps": 11, "percent_of_heat_capacity_that_carries_half_the_heat": 0.89}, "heat_carriers_along_the_best_direction": {"median_speed_km_per_s": 4.0, "median_lifetime_ps": 10.0, "percent_of_heat_capacity_that_carries_half_the_heat": 0.62}, "heat_carriers_along_the_worst_direction": {"median_speed_km_per_s": 3.5, "median_lifetime_ps": 25, "percent_of_heat_capacity_that_carries_half_the_heat": 0.12}, "frequency_below_which_heat_is_carried_cm-1": {"50%": 89, "90%": 181}, "percent_of_heat_by_frequency_cm-1": {"0 to 50": 10, "50 to 100": 61, "100 to 150": 13, "150 to 200": 7, "200 to 250": 3, "250 to 300": 2, "over 300": 4}, "percent_of_heat_by_branch": {"1": 25, "2": 29, "3": 25, "4": 3, "5": 4, "6": 3, "7 to 66": 10}, "modes_that_carry_the_most_heat": [{"branch": 3, "at": "q = (1/5, 0, 0)", "equivalent_wavevectors": 6, "frequency_cm-1": 88, "speed_km_per_s": 8.3, "lifetime_ps": 14, "percent_of_heat": 6.3}, {"branch": 2, "at": "q = (1/5, 0, 0)", "equivalent_wavevectors": 6, "frequency_cm-1": 54, "speed_km_per_s": 5.2, "lifetime_ps": 30, "percent_of_heat": 5.1}, {"branch": 3, "at": "q = (1/5, 0, 1/3)", "equivalent_wavevectors": 6, "frequency_cm-1": 90, "speed_km_per_s": 8.1, "lifetime_ps": 13, "percent_of_heat": 4.4}, {"branch": 3, "at": "q = (0, 1/5, 1/3)", "equivalent_wavevectors": 6, "frequency_cm-1": 89, "speed_km_per_s": 8.1, "lifetime_ps": 12, "percent_of_heat": 4.1}, {"branch": 2, "at": "q = (0, 1/5, 1/3)", "equivalent_wavevectors": 6, "frequency_cm-1": 55, "speed_km_per_s": 5.1, "lifetime_ps": 26, "percent_of_heat": 3.5}, {"branch": 2, "at": "q = (1/5, 0, 1/3)", "equivalent_wavevectors": 6, "frequency_cm-1": 54, "speed_km_per_s": 5.1, "lifetime_ps": 24, "percent_of_heat": 3.3}, {"branch": 1, "at": "q = (1/5, 0, 0)", "equivalent_wavevectors": 6, "frequency_cm-1": 18, "speed_km_per_s": 2.6, "lifetime_ps": 53, "percent_of_heat": 2.5}, {"branch": 1, "at": "q = (1/5, 0, 1/3)", "equivalent_wavevectors": 6, "frequency_cm-1": 38, "speed_km_per_s": 3.8, "lifetime_ps": 27, "percent_of_heat": 2.0}], "heat_capacity_weighted_anharmonic_linewidth_percent_of_frequency": 1.5, "cubic_forces_at_classical_thermal_displacements_percent_of_harmonic": 18, "four_phonon_percent_of_heat_carrying_phonons_scattering": 7, "tunnelling_percent_of_conductivity": 5}, "ground_state": {"method": "r²SCAN+U", "program": "dft", "energy_above_hull_meV_per_atom": 33, "magnetic_order": "ferromagnetic"}, "notes_on_the_results": {"notes": ["The conductivity would be 7% higher without four-phonon scattering, and 2% lower in the relaxation-time approximation.", "Our own correction for the longest sound waves, which phono3py's mesh samples poorly, gives 14% of the conductivity.", "The grains' walls are taken to scatter every phonon. The conductivity in grains includes 0.74 W/(m K) of tunnelling, which was calculated again with the walls' scattering added to the modes' widths. The values by axis within one grain include tunnelling.", "Tunnelling isn't calculated again for the mean values without four-phonon scattering and with one isotope of each element, but is held at 0.74 W/(m K).", "By the fitted force constants, the lowest optical mode at Γ is 162 cm⁻¹, with 58% of its kinetic energy on Mn, 31% on O (20% on O3) and 11% on Mg; and the lowest mode of the waves that double the cell, at q = (0, 0, 3/2), is 27 cm⁻¹, moving the atoms mostly perpendicular to c, with 55% of its kinetic energy on Mn and 37% on O (16% on O2 and 16% on O3). Under 40 cm⁻¹ the fit can be off by tens of cm⁻¹, and can hide a weak instability. A mode can be low because its atoms are heavy, so these shares needn't show which atom is held most loosely.", "A separate calculation of its harmonic spectrum, by frozen waves, found no imaginary mode at its own wavevectors."]}, "run_times": {"this_property": ["Drawing of randomly displaced supercells: 3 s on 4 vCPUs (AMD EPYC).", "r²SCAN+U single point, 68 runs (spin-polarised): from 10 s (88 atoms, 2 k-points) to 65 s (110 atoms, 9 k-points) on 16 vCPUs (AMD EPYC), summing to 29 min.", "PBEsol+U single point (22 atoms, 50 k-points, spin-polarised): 11 s on 4 vCPUs (AMD EPYC).", "PBEsol+U single point (22 atoms, 162 k-points, spin-polarised): 10 s on 16 vCPUs (AMD EPYC).", "PBEsol+U relaxation (22 atoms, 50 k-points, spin-polarised, 5 steps): 9 s on 16 vCPUs (AMD EPYC).", "PBEsol+U single point with band energies, 3 runs (22 atoms, 162 k-points, spin-polarised): from 14 s (bands at 30 k-points) to 21 s (bands at 83 k-points) on 16 vCPUs (AMD EPYC), summing to 54 s.", "PBEsol+U DFPT permittivity and Born charges with their ground state (22 atoms, 4×4×4 k-mesh, further k-points of its own for the field's response, spin-polarised): 40 s on 16 vCPUs (AMD EPYC).", "phono3py and FourPhonon, phonon Boltzmann transport with three-phonon scattering and randomly sampled four-phonon processes, after a fit of force constants to given forces (22 atoms, 225 three-phonon q-points): 3.6 min on 16 vCPUs (AMD EPYC).", "Together these used 9.3 vCPU-hours."]}}